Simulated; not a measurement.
{"formula": "WNi9Sn2", "space_group": "P4/mmm", "property": "optical response and colour of a metal", "method": {"name": "r²SCAN", "program": "dft", "known_error": "In our tests on 21 metals, its reflectance near 633 nm missed the measured one by 4 percentage points in the median, but by 19 to 28 in copper, TiN and AuAl₂, and in an earlier test by 38 in VN."}, "notes": ["The spectrum is that of independent particles, without local fields or spin–orbit coupling. The free electrons' damping isn't calculated, but taken as 0.1 eV. The transitions between bands are smeared by 0.1 eV, and their lifetimes, which would smooth peaks and dips, are left out.", "A reflectance is a flat surface's at normal incidence, and the colour is that of its mirror reflection in daylight. They and ε are means over polarisations. The film is free-standing and has that mean ε, and the sunlight is AM1.5G. The sphere is far smaller than the wavelength, and a value for a range is a mean over photon energy.", "The lowest plasmon is taken as the first energy at which ε₁ rises through zero with an ε₂ under 2, or under 5 if that zero is sharp. The strongest peak of energy loss can lie far higher. Over 8 eV ε₁ often grazes zero, so the plasmon can be many eV wide, and another zero could have counted. Its energy hasn't been tested against measurement."], "values": {"unscreened_plasma_energy_of_free_electrons_eV": 2.53, "least_unscreened_plasma_energy_over_polarisations_eV": 2.03, "polarisation_of_plasmon_and_onset": "across c", "lowest_plasmon_eV": 16.34, "interband_onset_eV": null, "reflectance_percent": {"450 nm": 59, "550 nm": 57, "633 nm": 63, "650 nm": 64}, "permittivity_at_633_nm": {"ε1": -7.1, "ε2": 24}, "interband_ε2": {"0.5 eV": 43, "0.75 eV": 60, "1 eV": 63, "1.25 eV": 57, "1.5 eV": 44, "2 eV": 23, "3 eV": 15, "5 eV": 8.2}, "plasmonic_quality_−ε1/ε2_at_633_nm": 0.3, "colour_CIELAB": {"L*": 81, "a*": 2, "b*": 0, "C*": 2}, "sunlight_absorbed_by_an_opaque_piece_percent": 37, "daylight_through_a_10_nm_film_percent": 19, "width_of_hyperbolic_range_eV": 0.0, "absorption_of_a_small_sphere_in_water_um2_per_um3": {"400 to 700 nm": 13, "700 to 1350 nm": 3.1}, "mean_interband_ε2_from_800_to_2500_nm": 54}, "structure": {"cell": {"a": 3.659, "c": 10.982}, "sites": [["W", "1a", 0, 0, 0], ["Ni", "1c", 0.5, 0.5, 0], ["Ni", "2e", 0, 0.5, 0.5], ["Ni", "2h", 0.5, 0.5, 0.3272], ["Ni", "4i", 0, 0.5, 0.1558], ["Sn", "2g", 0, 0, 0.3328]], "relaxed_in": "r²SCAN", "starting_structure": "a calculated one from the Alexandria database"}, "ground_state": {"method": "r²SCAN", "program": "dft", "energy_above_hull_meV_per_atom": 33, "magnetic_order": "none"}, "notes_on_the_results": {"notes": ["The free electrons' plasma energy is 2.53 eV (2.7 across c and 2.0 along c). The plasmon is given for light polarised across c, where the crystal conducts best. That polarisation's ε₁ first rises through zero at 0.40 eV, but with an ε₂ of 61 that is too damped to count as a plasmon. The lowest zero that is sharp, or has little loss, is the plasmon at 16.34 eV.", "Up to 8 eV, the mean ε₂ of the transitions between bands has a local peak of 65 at 0.9 eV. For light polarised across c, the ε₂ of the transitions between bands is already over 1 at 0.3 eV, the lowest energy that is looked at, so no onset is given. A clear window, in which it stays under 1 just above the plasmon, is looked for only where the plasmon lies under 5 eV.", "At 633 nm, depending on the polarisation, it reflects 65% across c and 59% along c, a contrast of 6 points.", "The absorption of a small sphere of it in water has no strong, clear peak between 0.5 and 5 eV, but rises to 58 μm² per μm³ by 5 eV. The sphere's plasmon needs ε₁ near −3.5 and a small ε₂.", "From 2.10 eV to 2.42 eV, ε₁ is negative for one polarisation and positive for another, and that is the widest of several such stretches. But to count as hyperbolic it has to be larger in size than ε₂ in both, and no such range is 0.05 eV wide. Within that stretch it comes nearest at 2.24 eV, where ε is −3.2 + 23i across c and 2.0 + 23i along c."]}, "run_times": {"this_property": ["r²SCAN single point with independent-particle optics (12 atoms, 392 k-points, 203 bands, k·p interpolation between the k-points): 3.9 min on 4 vCPUs (Intel Xeon)."]}}